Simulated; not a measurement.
{"material": "Fm-3m YSb(100) on P4₂/mnm IrO₂(110)", "family": "joints between two conductors", "design": {"substrate": "IrO2", "film": "YSb", "fit": 1}, "method": "One abrupt interface between two stoichiometric slabs in vacuum, at 0 K, with the film strained to the substrate. Indices are on the axes of each space group's standard setting. Each crystal was relaxed beforehand in r²SCAN+rVV10 in VASP. The learned potential PET-MAD ranked its faces and endings, and with D3 chose the arrangement, and but for magnetic metals and some other magnets set the film's thinning and inner displacements and each slab's far face, which DFT holds as they are. r²SCAN+rVV10 in our DFT code (PAW, 480 eV, dipole correction) relaxed up to 6 Å on each side of the interface, and the same atoms of each slab alone, for up to three pairs of endings. The values are those of the pair with the highest work of separation less the cost of its two cuts, which is the potential's less what the bare slabs gain in DFT.", "check_against_measurements": {"summary": "The works were compared with published values for 30 pairs. The 6 pairs of solid elements, whose values rest on estimated surface energies, were 0.27 J/m² off (root mean square), but the 24 of a metal on a carbide, nitride or boride, mostly measured as liquid drops and then raised by 28% (the median by which the solid metals' calculated surface energies exceed their liquids' measured surface tensions), were 1.3 J/m² too high on average, and their differences hardly beat predicting none (1.15 against 1.26 J/m²). The work functions of 41 faces, nearly all of elements, were 0.31 eV off, and 0.11 eV too low on average. Works between other compounds, and the distance, are unchecked. About a fifth of the library was added after this comparison: most of its magnets, ordered alloys and semimetals, every crystal of over 24 atoms, and those with Pr, Nd or a noble gas.", "properties": {"work of separation": {"bar": "missed, with an error in a change of 1.18 J/m², against a bar of 0.45 and 1.44 for predicting no change", "least_change_taken_as_resolved": "1.45 J/m²"}, "contact potential": {"bar": "missed, with an error in a change of 0.41 eV, against a bar of 0.30 and 0.82 for predicting no change", "least_change_taken_as_resolved": "0.45 eV"}}}, "warnings": ["Nothing tests how far the two crystals would react in time, or whether this interface could be grown. Other faces, endings or oxygen contents can give very different values."], "caution": "Some of these results are doubtful; see the notes after them.", "substrate": {"formula": "IrO2", "space_group": "P4_2/mnm", "lattice_lengths_A": [4.47, 4.47, 3.159], "face": "(110)", "cells_in_the_ending": 1, "outer_planes_before_relaxing": "O, Ir₂O₂ at 1.2 Å, O at 2.4 Å", "on_the_relaxed_bare_face": "each element's outermost atom lies at a depth of 0.0 Å for O and 1.2 Å for Ir", "bare_work_function_eV": 6.04}, "film": {"formula": "YSb", "space_group": "Fm-3m", "lattice_lengths_A": [6.192, 6.192, 6.192], "face": "(100)", "cells_in_the_ending": 1, "outer_planes_before_relaxing": "YSb, YSb at 3.1 Å", "on_the_relaxed_bare_face": "each element's outermost atom lies at a depth of 0.0 Å for Sb and 0.2 Å for Y", "note": "The lattice lengths are the unstrained crystal's, and the bare levels the strained film's.", "bare_work_function_eV": 4.08}, "fit": "2 cells of YSb(100) on 2 of IrO₂(110), with [010] along [001], in 39.9 Å² and 64 atoms; the film is strained by +2.1% and +2.0% in the plane and −0.4% along its normal", "values": {"work_of_separation_J_per_m2": 2.51, "shortest_distance_across_A": 2.16, "contact_potential_eV": -1.95}, "standard_errors": {}, "definitions": {"work_of_separation_J_per_m2": "The energy to part the interface into two relaxed slabs, with the film still strained.", "shortest_distance_across_A": "The shortest distance between an atom of the substrate and one of the film.", "contact_potential_eV": "The film's work function less the substrate's, on the bare faces that join."}, "search": ["the learned potential PET-MAD, with D3's dispersion, relaxed 32 placings, and has a work of separation of 2.59 J/m² for this one", "IrO₂ ends, before relaxing and in one cell of its face, in O, Ir₂O₂ at 1.2 Å, O at 2.4 Å", "YSb ends, before relaxing and in one cell of its face, in YSb, YSb at 3.1 Å"], "other_endings": [], "bonding": "shortest distance across 2.16 Å (Y–O, the film's atom first); contacts within 1.17 times their covalent radii and 0.7 Å of both atoms' shortest: Y–O 12.5 per nm² at 2.16–2.42 Å, Sb–Ir 5.0 per nm² at 2.81–2.85 Å, Y–Ir 5.0 per nm² at 2.83–2.85 Å", "structure": {"cell_A": [[6.318, 0.0, 0.0], [0.0, 6.322, 0.0], [0.0, 0.0, 35.84]], "symbols": "O Ir Ir O O O O Ir Ir O O O O Ir Ir O O O O Ir Ir O O O O Ir Ir O O O O Ir Ir O O O O Ir Ir O O O O Ir Ir O O O Y Sb Y Sb Y Sb Y Sb Y Sb Y Sb Y Sb Y Sb", "substrate_atoms": 48, "positions_from_the_learned_potential_A": [[6.32, 0.02, 6.53], [6.32, 3.18, 7.77], [1.58, 0.02, 7.68], [1.58, 1.98, 7.64], [1.58, 4.38, 7.64], [6.32, 0.01, 8.93], [6.32, 3.14, 9.68], [0.0, 6.32, 10.88], [1.58, 3.16, 10.88], [1.58, 5.11, 10.87], [1.58, 1.21, 10.88], [0.0, 3.16, 12.1], [0.0, 0.0, 12.84], [6.32, 3.16, 14.05], [1.58, 6.32, 14.07], [1.58, 1.95, 14.07], [1.58, 4.37, 14.04], [0.03, 6.27, 15.28], [0.01, 3.22, 16.02], [6.27, 6.31, 17.33], [1.58, 3.23, 17.24], [1.58, 5.15, 17.46], [1.58, 1.23, 17.22], [0.05, 3.05, 18.58], [3.16, 0.02, 6.53], [3.16, 3.18, 7.77], [4.74, 0.02, 7.68], [4.74, 1.98, 7.64], [4.74, 4.38, 7.64], [3.16, 0.01, 8.93], [3.16, 3.14, 9.68], [3.16, 6.32, 10.88], [4.74, 3.16, 10.88], [4.74, 5.11, 10.87], [4.74, 1.21, 10.88], [3.16, 3.16, 12.1], [3.16, 0.0, 12.84], [3.16, 3.16, 14.05], [4.74, 6.31, 14.08], [4.74, 1.94, 14.08], [4.74, 4.37, 14.04], [3.13, 6.27, 15.28], [3.15, 3.23, 16.02], [3.21, 6.32, 17.34], [4.74, 3.12, 17.22], [4.74, 5.07, 17.17], [4.74, 1.2, 17.01], [3.1, 3.06, 18.6], [1.15, 2.97, 29.08], [1.15, 6.13, 29.31], [1.16, 6.13, 26.18], [1.16, 2.97, 26.1], [1.2, 3.09, 23.16], [0.95, 6.32, 23.07], [1.57, 1.37, 19.4], [1.69, 4.82, 20.76], [4.31, 6.13, 29.08], [4.31, 2.97, 29.31], [4.32, 2.97, 26.18], [4.31, 6.13, 26.1], [4.1, 6.11, 22.91], [4.39, 2.94, 23.12], [4.75, 3.4, 19.99], [4.71, 0.13, 19.66]], "relaxed_positions_A": [[6.32, 0.02, 6.53], [6.32, 3.18, 7.77], [1.58, 0.02, 7.68], [1.58, 1.98, 7.64], [1.58, 4.38, 7.64], [6.32, 0.01, 8.93], [6.32, 3.14, 9.68], [0.0, 6.32, 10.88], [1.58, 3.16, 10.88], [1.58, 5.11, 10.87], [1.58, 1.21, 10.88], [0.0, 3.16, 12.1], [0.0, 0.0, 12.84], [6.32, 3.16, 14.04], [1.58, 6.32, 14.05], [1.58, 1.95, 14.06], [1.58, 4.37, 14.03], [0.03, 6.28, 15.26], [0.01, 3.21, 16.0], [6.28, 6.3, 17.3], [1.58, 3.23, 17.21], [1.58, 5.13, 17.41], [1.58, 1.22, 17.24], [0.02, 3.04, 18.55], [3.16, 0.02, 6.53], [3.16, 3.18, 7.77], [4.74, 0.02, 7.68], [4.74, 1.98, 7.64], [4.74, 4.38, 7.64], [3.16, 0.01, 8.93], [3.16, 3.14, 9.68], [3.16, 6.32, 10.88], [4.74, 3.16, 10.88], [4.74, 5.11, 10.87], [4.74, 1.21, 10.88], [3.16, 3.16, 12.1], [3.16, 0.0, 12.84], [3.16, 3.16, 14.04], [4.74, 6.31, 14.07], [4.74, 1.94, 14.06], [4.74, 4.37, 14.03], [3.13, 6.28, 15.26], [3.15, 3.21, 16.0], [3.2, 6.3, 17.31], [4.74, 3.1, 17.18], [4.74, 5.06, 17.13], [4.74, 1.17, 17.03], [3.12, 3.05, 18.57], [1.18, 2.99, 29.1], [1.18, 6.15, 29.33], [1.18, 6.15, 26.19], [1.18, 2.99, 26.12], [1.23, 3.1, 23.18], [1.0, 6.32, 23.06], [1.58, 1.39, 19.39], [1.68, 4.85, 20.74], [4.34, 6.15, 29.1], [4.34, 2.99, 29.33], [4.34, 2.99, 26.19], [4.34, 6.15, 26.12], [4.16, 6.16, 22.91], [4.4, 2.99, 23.11], [4.74, 3.4, 20.0], [4.72, 0.12, 19.68]], "largest_force_eV_per_A": 0.05}, "notes_on_the_results": {"warnings": ["YSb has few states at its Fermi level, which its faces, strain or doping can therefore move, and it's calculated without spin–orbit coupling.", "The joined cell has rearranged, moving an atom of Sb in YSb by 2.1 Å, and another search could end elsewhere."]}, "run_times": ["structure search with the learned potential PET-MAD and D3 (64 atoms): 219 s on 16 vCPUs (AMD EPYC).", "r²SCAN+rVV10 relaxation of a slab in our DFT code, 3 runs (16 to 64 atoms): 44 to 221 s each on 16 vCPUs (AMD EPYC, Intel Xeon).", "r²SCAN+rVV10 single point of a slab in our DFT code, 3 runs (16 to 64 atoms): 55 to 467 s each on 16 vCPUs (Intel Xeon)."]}